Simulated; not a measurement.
{"formula": "Tl2RuF6", "space_group": "C2/m", "property": "altermagnetism and spin splitting", "method": {"name": "r²SCAN", "program": "dft", "known_error": "Its classing of a given order agreed with a second analysis for all 137 antiferromagnets in our tests, so it is as sure as the calculated order and structure."}, "notes": ["These values belong to the calculated collinear order, which may well not be the real one, and another order would have others.", "The values leave out spin–orbit coupling.", "The remaining notes are on the crystal's structure and ground state.", "The magnetic orders were compared without spin–orbit coupling, which is strong on Ru, and can change which is lowest.", "r²SCAN can choose the wrong magnetic order, or give one to a crystal that really has none."], "caution": "The crystal's structure or ground state is in some doubt; see the notes after the results.", "values": {"is_altermagnet": false, "largest_spin_moment_within_a_sphere_μB": 1.15}, "structure": {"cell": {"a": 10.15, "b": 6.055, "c": 4.767, "beta": 90.2}, "sites": [["Tl", "4i", 0.3384, 0, 0.2959], ["Ru", "2a", 0, 0, 0], ["F", "4i", 0.1481, 0, 0.7616], ["F", "8j", 0.0858, 0.2354, 0.2132]], "relaxed_in": "r²SCAN", "starting_structure": "a calculated one, made by putting other elements into a structure from the Materials Project or the Crystallography Open Database and relaxing it with the learned potential PET-OMat"}, "ground_state": {"method": "r²SCAN", "program": "dft", "energy_above_hull_meV_per_atom": 0, "magnetic_order": "antiferromagnetic", "kind_of_order_is_decided_in_this_method": false}, "notes_on_the_results": {"notes": ["In the calculated order, spins are parallel out to 4.77 Å, and opposed in half of the Ru–Ru pairs at 5.91 Å and in all at 6.05 Å. The real crystal's pattern can be another.", "It isn't an altermagnet, since a translation takes one spin's atoms to the other's, which makes the two spins' bands the same at every k-point. None of the orders that were searched is one.", "The remaining notes are on the crystal's structure and ground state.", "The crystal's relaxation began in space group P-3m1 with 9 atoms in the primitive cell, and didn't keep that symmetry.", "The magnetic order is undecided, since the lowest states are too close to rank with confidence.", "Without a U, the gap in r²SCAN of a compound with moments on an open d shell can be several times too narrow."]}}